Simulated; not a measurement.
{"film": "Ni2Si", "face": "δ-Ni₂Si(100)", "precursor": "Ni(CO)4", "co_reactants": ["SiH3Cl"], "about": "A calculated cycle of thermal atomic layer deposition (ALD), in growth on one face of the film itself, so it says nothing of nucleation on another material. Its values are calculated, and use a measurement only where they say so. The precursor and the process may never have been tried, and volatility wasn't calculated. * marks an adsorbed species, (g) a gas and (s) a solid. Formulas show which atoms are joined, and no multiple bonds.", "caveat": "In rev-vdW-DF2's tests of this slab with Cl, CO and an adatom, a finer k-mesh than the energies' moved an energy of adsorption by up to 0.007 eV (0.5%), a wider cell (where the site was the same) by 0.009 eV (0.7%), and more held layers by 0.07 eV (5.0%), where the percentages are of those energies' mean size. The film is taken to be this form of the crystal, though it may grow in another, or be amorphous.", "series": ["Thermal ALD on δ-Ni₂Si(100) with SiH3Cl, in which the metal's precursor changes", "Thermal ALD on δ-Ni₂Si(100) from Ni(CO)4, in which the co-reactant changes", "Thermal ALD from Ni(CO)4 and SiH3Cl, in which the film or its face changes"], "conditions": "Ni(CO)4 at 10 Pa for 2 s, then SiH3Cl at 100 Pa for 10 s, each followed by 5 s in vacuum.", "method": {"slab": "The slab was cut from the crystal at rev-vdW-DF2's lattice (a = 5.016, b = 3.715, c = 7.040 Å), and is 6.9 Å thick, with its lowest 44% of atoms held and Ni outermost. In rev-vdW-DF2 it had the lowest surface energy, by only 1 to 3%, of 57 endings of 9 low-index faces that aren't polar, each in its smallest cell, at chemical potentials midway between those of the film's equilibria with its two neighbouring solids.", "dft": "Plane-wave PAW DFT in our DFT code. Each adsorbed fragment and each step was calculated alone on a slab about 11 to 14 Å wide. Learned potentials proposed poses and paths, and rev-vdW-DF2 gave the structures and the adsorbates' harmonic vibrations. r²SCAN+rVV10, optB88-vdW and RPBE are single points on those. optB88-vdW is close kin to rev-vdW-DF2, so their agreement shows little. RPBE has no dispersion, and can leave a molecule unbound on those structures, which acts as a false barrier to its landing, so its kinetics means little for bulky precursors.", "network": "The steps were listed by rule: the loss of each ligand, the scissions of small fragments, chosen transfers of H and of ligands, and the ways to volatile products. A step outside that list may be faster. A metal complex or silane that any of our cycles doses is taken only in the pose in which it lands, even where a step makes it on the face. Some have a form that is lower by 0.2 to about 2 eV, so such a step can be far too slow. No step here joins C* to C2*, which can matter. ", "rates": "Harmonic transition-state theory, on the adsorbates' own modes less a saddle's lowest, with those under 50 cm⁻¹ raised to that, and ideal gases with their full entropy. There's no tunnelling, and equivalent paths count once. Diffusion and a molecule's landing in its adsorbed state are assumed to have no barrier. An atom joins or leaves a solid, with no barrier, as a bare adatom. On a flat face a lone one usually lies well above the solid, so the last ligand may leave more easily at a real step or island. A metal atom can also do so with one of the face's O, as at a kink, and in a further run with one halogen. Either can give etching, which may or may not be real. Where DFT's layers of a compound film's own elements, or of Al or Zn, gather into islands, atoms also pass straight between those and the solids, which can speed etching as well as growth, though a step's values are a lone adatom's. Other atoms first have to leave theirs.", "simulation": "Our own mean-field rate equations, with 15 sites a nm² and nothing fitted to measurements, ran from the clean face for up to 100 cycles. Residues can go on building up for thousands, so even a growth that isn't marked as still changing may later fall, or stop. By-products never return, one with a metal, Si or B but no C or H leaves no faster than its vapour pressure in that functional allows (where it isn't also a reactant, and the calculated solids and 100 Pa of O2 can make it up; RPBE's is often many powers of ten above the others', and can give false etching), and the face keeps its structure. In a cycle, residues stay on top and block the face, and a solid that their chemical potentials favour is only noted. The precursor was also run by itself, on the steps that all its cycles on this face share, and once more with its metal's carbides, nitrides, oxides and phosphides free to grow and one atomic layer of the film within reach. Any carbon of its own can also become graphite, with no barrier, in a third such run, and in no other. In those three its own O, and its N except on a nitride, are crowded as its other fragments are. No other solid has a surface of its own, so the model can miss the growth of an oxide that ends a real window. The cycles ended sooner only where they repeated exactly, or were very slow to integrate. Any others are marked as still changing if their deposit varied by over 5% plus 0.005 atoms a nm² in the last 30, unless they swing. A swing's mean can depend on the time steps. The metal and each calculated compound of the film's two elements can grow, with no barrier to nucleation or to mixing, though a bare metal atom reaches a compound only through its pure solid, and one atomic layer of the earlier film can react in each cycle, or in the whole of a reactant's run by itself. Many windows rest on that depth. Si or B that nothing takes up stays adsorbed, so its dose limits itself by assumption. Bare foreign adatoms that are under 1e-20 a site name no solid, unless the face also holds islands of them, or bare carbon chains.", "crowding": "A fragment's binding weakens as in DFT's layers of it, or of one with the same two or more atoms other than H, and steeply beyond the densest, which a small cell can make too sharp for a large ligand. Any other, and NH3, is raised by the layer's spreading pressure times its van der Waals footprint, and if it's volatile by at most its binding. Any attraction in DFT's layers is left out, unless single atoms gather into islands. A gas with a calculated vapour pressure counts as volatile above 1e-4 Pa, a sharp switch that can itself start or stop the growth. Only this cycle's own layers lend their curves, so another cycle on this face may crowd the same fragment differently. A molecule that may lie on top of the layer takes almost no room, so one that evaporates slowly can pile up past a layer. A metal complex's saddle is raised as its reactants are, and any other by the mean of its two sides. There are no hydrogen bonds between unlike species, so NH3 and H2O are hindered too much. In 5678 of our rev-vdW-DF2 calculations of a fragment or a saddle in a layer of another, made after this rule was chosen, the mean rise was 0.52 eV, and 0.80 eV by this rule, whose mean error was 0.50 eV (77% of the rises' mean size). 40% of those layers were of O, CO, Cl or F, and 75% on pure metals. A full layer can jam, since a step's products need their whole size in it, which can give a false lack of growth. Growth can be very sensitive to those sizes: making one residue 7% smaller cut one cycle's a hundredfold, and giving fragments that differ only in H their own sizes, in place of one, moved some onsets by over 200 K, in several functionals alike. The model also assumes that H crowds only H, that bare metal atoms crowd only each other, that a co-reactant's own O, N, halogen, Si, B, Al or Zn species crowd only each other (but for O beside a halide or oxide precursor), and that all the rest crowd each other. In DFT's layers those groups do crowd each other. The assumption stands in for a real layer's defects and for reactions on top of it, so the groups' amounts can add up to more than a real face holds. One further run has a single group."}, "checks_against_measurements": ["This model missed our pass mark against published processes (70% of each outcome right, and temperatures within 50 K, better than guessing their median and 75% in order). So did an earlier version, whose cases guided its changes. It ran at its own doses, on flat faces, and is fitted to no case, but wasn't built blind to any. Growth counted, self-limited or not, at any temperature that the paper tried, unless one foreign solid stayed favoured. The figures are rev-vdW-DF2's. Its new cases are too few for a pass. Of 6 processes that grew the metal, it grew it in 3, but all of those are just old cases with one more dose. In 6 that grew an oxide or a nitride, it grew no metal, but nothing else either. For 7 precursors, its temperatures of decomposition were a mean 219 K from the published ones (42% of the absolute temperature; +162 K with its sign), or 120 K (23%; +40 K) if their carbon can become graphite, against 85 K for guessing their median. Many of the published ones are only upper bounds, and one is disputed. On the old cases, which are no test of the changes, it grew the metal in 19 of the 24 that did (RPBE in 4, and rev-vdW-DF2 in 2 if every adsorbate crowds every other), and wrongly in 3 of the 11 that didn't. It was off by 78 K (16%; +58 K) in 18 lowest reported temperatures of growth, against 47 K for guessing, and by 267 K (50%; +255 K) in 8 of decomposition, or 126 K (24%; +37 K) with graphite, against 86 K. Temperatures outside 50 to 650 °C count as those ends, and without graphite 9 of the 15 precursors didn't decompose below 650 °C. Most of the processes that grew the metal burn the ligands of Ru, Rh or Ir, and none confirms the model's growth from a chloride, or of a silicide or an aluminide.", "Against the tabulated enthalpies of 26 whole reactions of 12 precursors (halides, carbonyls and RuO₄), for each molecule of precursor, the mean absolute error was 1.57 eV (47% of the mean size) in rev-vdW-DF2, 1.59 (47%) in r²SCAN+rVV10, 1.94 (57%) in optB88-vdW and 1.76 (52%) in RPBE. Every one was too far uphill in every method, so the methods' spread doesn't show this error. VASP repeated three of them in all but RPBE, and was a further 0.05 to 0.36 eV uphill (2% to 13% of the error). In rev-vdW-DF2, 93 differences between them of over 0.3 eV (5.1 on average) were 15% off, and 95% had the right sign. So rev-vdW-DF2 missed our pass mark (0.5 eV and 15%). For 3 that burn two precursors' ligands, the mean absolute error was 5.53 eV (8.9% of the mean size) in rev-vdW-DF2, 4.46 (7.1%) in r²SCAN+rVV10, 5.67 (9.1%) in optB88-vdW and 4.88 (7.8%) in RPBE. So rev-vdW-DF2 missed our pass mark (the same).", "Against 15 barriers of small molecules on Ru, Rh, Ir and NiAl, derived from measurements (three are those of functionals that match molecular beams, one of them RPBE), the mean absolute error was 0.41 eV (46% of the mean size) in rev-vdW-DF2, 0.50 (55%) in r²SCAN+rVV10, 0.35 (39%) in optB88-vdW and 0.16 (18%) in RPBE. On average rev-vdW-DF2 put the 7 from the gas 0.56 eV (77%) too low, the 5 splittings on the surface 0.29 eV (31%) too low and the 3 recombinations 0.28 eV (22%) too high. In rev-vdW-DF2, 29 differences between them of over 0.2 eV (0.87 on average) were 58% off, and 86% had the right sign. So rev-vdW-DF2 missed our pass mark (0.2 eV and 25%, with differences under 50% off and 85% right in sign). RPBE met it. Trends between faces are barely tested. No measured case had a halogen, a precursor or a large ligand, or was on Mo or a silicide.", "Against 9 binding energies of H, O and small molecules on Ru, Rh and Ir, derived from measurements, the mean absolute error was 0.33 eV (29% of the mean size) in rev-vdW-DF2, 0.49 (43%) in r²SCAN+rVV10, 0.33 (29%) in optB88-vdW and 0.29 (25%) in RPBE. In rev-vdW-DF2, all of them were too strong. RPBE's error is mostly that of NH₃ and two alkanes, which it binds too weakly or not at all. In rev-vdW-DF2, 7 differences between them of over 0.2 eV (0.61 on average) were 25% off, and 100% had the right sign. So rev-vdW-DF2 missed our pass mark (0.2 eV and 25%, with differences under 50% off and 85% right in sign). Trends between faces are barely tested. No measured case had a halogen, a precursor or a large ligand, or was on Mo or a compound."], "this_network": {"fragments": 57, "steps": {"with a saddle": 82, "with no saddle on their lowest proposed path": 1, "dropped, since a fragment of theirs falls apart by itself": 1}, "layers": 16}, "how_steps_are_given": "Each functional's list is the reaction energy and the barrier (electronic, in eV), and log10 of the rate constant per second at 200, 300 and 400 °C. All are for the bare face, and count from reactants that lie apart, so crowding changes them. A rate is the constant times each reactant's coverage, and a landing's is for one site at its dose's pressure. The bonds and the prefactor are rev-vdW-DF2's, and the prefactor goes with the electronic barrier at 300 °C. The lists of fastest steps rank only scissions, chosen transfers and desorption, and not additions or most other reverse steps, which may be faster.", "cycle": {"simulation": "rev-vdW-DF2's at 50 °C", "outcome": "unlimited growth, off the film's composition", "its last cycle's balance for each Ni atom, to two figures, without traces but with side reactions, which an endless supply of gas can make huge": "Ni(CO)4(g) → Ni(s) + 4 CO(g)", "route": "One closed route along that cycle's net flows, for one unit of Ni. Others run beside it, so its net reaction needn't be the balance. On balance this route takes up no SiH3Cl.", "net": {"reaction": "Ni(CO)4(g) → Ni(s) + 4 CO(g)", "electronic energy, and free energy at 200, 300 and 400 °C with each gas at 1 bar, in eV": {"rev-vdW-DF2": [2.85, 0.69, 0.28, -0.12], "r²SCAN+rVV10": [2.96, 0.81, 0.4, 0.0], "optB88-vdW": [2.76, 0.6, 0.19, -0.21], "RPBE": [2.65, 0.5, 0.09, -0.31]}, "agreement": "The functionals agree on the sign at 300 °C, where they differ by up to 0.31 eV, or 129% of its mean size.", "by_other_methods": {"about": "Enthalpy at 298 K, partly from measurement. The gases and the solid's free atoms are in each method, in Gaussians, with rev-vdW-DF2's vibrations. The atoms condense by their elements' measured enthalpies of sublimation (CRC Handbook, 2000), and a compound forms from its elements in rev-vdW-DF2. It has no spin–orbit coupling, whose lowering of a heavy atom would put deposition further downhill. No rate or simulation uses it. Against the tabulated enthalpies of 12 reductions of gaseous halides and oxides by H₂, the mean absolute error was 0.46 eV (20% of the mean size) in ωB97M-V, 0.55 (23%) in ωB97M(2) and 0.35 (15%) in CCSD(T). So ωB97M-V missed our pass mark (0.5 eV and 15%). On the 26 reactions by which the slabs' methods were checked, the mean absolute error was 0.72 eV (21% of the mean size) in ωB97M-V, 0.85 (25%) in ωB97M(2) and 0.32 (9.4%) in CCSD(T). On the 3 that burn ligands, the mean absolute error was 1.68 eV (2.7% of the mean size) in ωB97M-V, 1.68 (2.7%) in ωB97M(2) and 0.32 (2.1%) in CCSD(T) (on the 1 that gave a value). No scored case had Rh or Ir. The double hybrid ωB97M(2) can break down on Ni and Co complexes: it gives 4.0 eV for Ni(CO)4 → Ni + 4 CO, over twice CCSD(T)'s 1.9. No scored case had Co.", "enthalpy_at_25_°C_eV": {"CCSD(T)": 1.86, "ωB97M-V": 0.74, "ωB97M(2)": 4.01}}}, "doses": [{"dose": "Ni(CO)4", "sum": "Ni(CO)4(g) → Ni(s) + 4 CO(g)", "steps": [{"step": "Ni(CO)4(g) → Ni(CO)4*", "rev-vdW-DF2": [-2.02, 0.0, 3.8, 3.7, 3.7], "r²SCAN+rVV10": [-2.21, 0.0, 3.8, 3.7, 3.7], "optB88-vdW": [-2.09, 0.0, 3.8, 3.7, 3.7], "RPBE": [-0.99, 0.0, 3.8, 3.7, 3.7]}, {"step": "Ni(CO)4* → Ni(CO)3* + CO*, with no saddle by assumption", "note": "Many starts of Ni(CO)4* fell apart as they relaxed on the learned potential PET-MAD, so the simulation lets it split and rejoin with no saddle, beside any path that has one. DFT didn't test that.", "reaction_energy_eV": {"rev-vdW-DF2": -1.9, "r²SCAN+rVV10": -2.14, "optB88-vdW": -1.71, "RPBE": -1.65}}, {"step": "Ni(CO)3* → Ni(CO)2* + CO*", "rev-vdW-DF2": [-0.22, 0.37, 9.1, 9.8, 10.3], "r²SCAN+rVV10": [-0.23, 0.46, 8.2, 9.1, 9.7], "optB88-vdW": [-0.18, 0.33, 9.6, 10.2, 10.7], "RPBE": [-0.34, 0.28, 10.2, 10.7, 11.1], "bonds_at_the_saddle": "Ni–C 3.56 Å", "log10_prefactor": 13.1}, {"step": "Ni(CO)2* → Ni(CO)* + CO*", "rev-vdW-DF2": [-0.34, 0.15, 11.5, 11.8, 12.0], "r²SCAN+rVV10": [-0.34, 0.14, 11.5, 11.8, 12.0], "optB88-vdW": [-0.42, 0.08, 12.2, 12.4, 12.5], "RPBE": [-0.48, 0.09, 12.1, 12.3, 12.4], "bonds_at_the_saddle": "Ni–C 2.24 Å", "log10_prefactor": 13.1}, {"step": "Ni(CO)* → Ni* + CO*", "rev-vdW-DF2": [0.04, 0.47, 7.5, 8.4, 9.0], "r²SCAN+rVV10": [0.05, 0.45, 7.8, 8.7, 9.2], "optB88-vdW": [0.04, 0.52, 7.0, 8.0, 8.7], "RPBE": [0.02, 0.52, 7.1, 8.1, 8.7], "bonds_at_the_saddle": "Ni–C 2.55 Å", "log10_prefactor": 12.6}, {"step": "CO* → CO(g)", "times": "4", "rev-vdW-DF2": [1.84, 1.84, -3.3, 0.0, 2.2], "r²SCAN+rVV10": [2.01, 2.01, -5.1, -1.6, 0.9], "optB88-vdW": [1.78, 1.78, -2.7, 0.4, 2.6], "RPBE": [1.5, 1.5, 0.3, 2.9, 4.7], "log10_prefactor": 16.1}, {"step": "Ni* → Ni(s)", "reaction_energy_eV": {"rev-vdW-DF2": -0.06, "r²SCAN+rVV10": -0.2, "optB88-vdW": -0.02, "RPBE": 0.08}}]}]}, "competing_reactions": {"fastest_steps_of_each_reactant_and_ligand": {"Ni(CO)4*": [{"step": "Ni(CO)4* → Ni(CO)3* + CO*", "note": "Its lowest proposed path had no saddle. Any further barrier is the height of a pose on that path over the lowest one.", "rev-vdW-DF2": [-1.9, 0.08, 11.2, 11.3, 11.4], "r²SCAN+rVV10": [-2.14, 0.0, 12.8, 12.6, 12.5], "optB88-vdW": [-1.71, 0.21, 9.9, 10.2, 10.5], "RPBE": [-1.65, 0.41, 7.7, 8.4, 8.9], "log10_prefactor": 12.0}, {"step": "Ni(CO)4* → Ni(CO)4(g)", "rev-vdW-DF2": [2.02, 2.02, -4.0, -0.4, 2.1], "r²SCAN+rVV10": [2.21, 2.21, -6.0, -2.0, 0.7], "optB88-vdW": [2.09, 2.09, -4.6, -0.9, 1.7], "RPBE": [0.99, 0.99, 7.1, 8.7, 9.9], "log10_prefactor": 17.4}], "SiH3Cl*": [{"step": "SiH3Cl* → SiH2Cl* + H*", "rev-vdW-DF2": [-0.38, 0.04, 12.9, 13.0, 13.0], "r²SCAN+rVV10": [-0.49, 0.04, 12.9, 13.0, 13.0], "optB88-vdW": [-0.24, 0.05, 12.8, 12.9, 12.9], "RPBE": [-0.37, 0.05, 12.8, 12.9, 12.9], "bonds_at_the_saddle": "Si–H 2.10 Å", "log10_prefactor": 13.3}, {"step": "SiH3Cl* → SiH3* + Cl*", "rev-vdW-DF2": [-0.56, 0.6, 6.5, 7.6, 8.4], "r²SCAN+rVV10": [-0.7, 0.62, 6.4, 7.5, 8.3], "optB88-vdW": [-0.46, 0.64, 6.1, 7.3, 8.1], "RPBE": [-0.43, 0.66, 5.9, 7.1, 7.9], "bonds_at_the_saddle": "Si–Cl 3.14 Å", "log10_prefactor": 12.9}, {"step": "SiH3Cl* → SiH3Cl(g)", "rev-vdW-DF2": [1.84, 1.84, -2.5, 0.9, 3.2], "r²SCAN+rVV10": [2.12, 2.12, -5.4, -1.6, 1.1], "optB88-vdW": [1.7, 1.7, -1.0, 2.1, 4.2], "RPBE": [1.07, 1.07, 5.8, 7.7, 9.0], "log10_prefactor": 17.0}], "CO*": [{"step": "CO* → CO(g)", "values": "as above"}, {"step": "CO* → C* + O*", "rev-vdW-DF2": [1.3, 2.29, -12.4, -8.3, -5.4], "r²SCAN+rVV10": [1.13, 2.31, -12.7, -8.5, -5.5], "optB88-vdW": [1.38, 2.23, -11.8, -7.8, -4.9], "RPBE": [1.65, 2.73, -17.1, -12.2, -8.7], "bonds_at_the_saddle": "C–O 1.96 Å", "log10_prefactor": 11.9}]}, "the_precursor_alone": {"about": "One dose and purge of the precursor on the clean face at 400 °C, in rev-vdW-DF2's simulation.", "gases_given_off_less_taken_up_per_nm2": {"CO(g)": 620000, "Ni(CO)4(g)": -160000}, "left_on_each_nm2": {"Ni*": 3.9}, "one_of_its_routes": "Ni(CO)4(g) → Ni(s) + 4 CO(g)", "steps": [{"step": "Ni(CO)4(g) → Ni(CO)4*", "values": "as above"}, {"step": "Ni(CO)4* → Ni(CO)3* + CO*, with no saddle by assumption", "values": "as above"}, {"step": "Ni(CO)3* → Ni(CO)2* + CO*", "values": "as above"}, {"step": "Ni(CO)2* → Ni(CO)* + CO*", "values": "as above"}, {"step": "Ni(CO)* → Ni* + CO*", "values": "as above"}, {"step": "CO* → CO(g)", "times": "4", "values": "as above"}, {"step": "Ni* → Ni(s)", "values": "as above"}]}, "by_thermodynamics": {"about": "Each reactant's most favourable overall reaction by itself or with the film, whatever its rate, among the calculated solids and this network's gases, by rev-vdW-DF2's free energy at 300 °C.", "Ni(CO)4": {"reaction": "74/7 Ni2Si(s) + Ni(CO)4(g) → 5/7 Ni31Si12(s) + 2 SiO2(s) + 4 C(s)", "electronic energy, and free energy at 200, 300 and 400 °C with each gas at 1 bar, in eV": {"rev-vdW-DF2": [-9.59, -7.83, -7.49, -7.15], "r²SCAN+rVV10": [-10.55, -8.79, -8.45, -8.11], "optB88-vdW": [-10.3, -8.54, -8.2, -7.86], "RPBE": [-7.11, -5.35, -5.01, -4.67]}, "agreement": "The functionals agree on the sign at 300 °C, where they differ by up to 3.44 eV, or 47% of its mean size."}, "SiH3Cl": {"reaction": "3/4 Ni2Si(s) + SiH3Cl(g) → 3/2 NiSi(s) + 1/4 SiCl4(g) + 3/2 H2(g)", "electronic energy, and free energy at 200, 300 and 400 °C with each gas at 1 bar, in eV": {"rev-vdW-DF2": [-0.48, -0.79, -0.85, -0.9], "r²SCAN+rVV10": [-0.42, -0.73, -0.79, -0.85], "optB88-vdW": [-0.39, -0.7, -0.75, -0.81], "RPBE": [-0.24, -0.56, -0.61, -0.67]}, "agreement": "The functionals agree on the sign at 300 °C, where they differ by up to 0.24 eV, or 32% of its mean size."}}, "decomposition_in_the_gas": {"method": "Single points in Gaussian bases in our DFT code, on PBE0-D3(BJ) structures, for the single steps that a search with the learned potential OrbMol-v2 found likeliest. Saddles have transition-state theory's rates, and bonds that break without one a ceiling, from rejoining at every collision. The rates are for 10 Pa of the vapour in 100 Pa of N2, and are forward ones alone, so less is lost where the products rejoin. Surfaces, chains and routes of several steps aren't counted, and can be far faster. Against 5 measured rates of silanes' and aluminium alkyls' eliminations at high pressure, the rates were off by a mean factor of 18.1 in ωB97M-V, 19.8 in PBE0-D3(BJ) and 86.0 in r²SCAN-D4. As free-energy barriers, in ωB97M-V, 8 differences between them of over 0.2 eV (0.68 on average) were 29% off, and 100% had the right sign. So ωB97M-V missed our pass mark (tenfold, with differences under 50% off and 85% right in sign). No transition metal's rate was checked, nor the slowing at low pressure. These rates aren't in the simulation.", "Ni(CO)4": {"fastest_at_400_°C": "Ni(CO)4 → Ni(CO)3 + CO", "doubts": ["Some of these results are doubtful; see the notes after them."], "log10 of a ceiling on the calculated channels' forward rate per second at 200, 300 and 400 °C": {"ωB97M-V": [4.4, 5.4, 6.0], "PBE0-D3(BJ)": [3.4, 4.7, 5.5], "r²SCAN-D4": [1.8, 3.6, 4.7], "ωB97M(2)": [0.3, 2.5, 3.9], "CCSD(T)": [2.6, 4.2, 5.1]}, "notes_on_the_results": {"doubts": ["ωB97M-V's energy of Ni(CO)4 → Ni(CO)3 + CO is 29 kJ/mol below CCSD(T)'s 131 (both electronic), so the main value is unsure."]}}, "SiH3Cl": {"fastest_at_400_°C": "SiH3Cl → SiHCl + H2", "log10 of the calculated channels' forward rate per second at 200, 300 and 400 °C": {"ωB97M-V": [-16.1, -11.2, -7.7], "PBE0-D3(BJ)": [-14.9, -10.2, -6.9], "r²SCAN-D4": [-14.4, -9.8, -6.6], "ωB97M(2)": [-17.2, -12.1, -8.5], "CCSD(T)": [-16.5, -11.5, -8.0]}}}}, "simulated_growth": {"about": "Simulated every 25 °C. Growth is the metal's atoms a nm² in the last cycle, and counts from 0.15. It's unlimited, as in chemical vapour deposition, if it's over 30 or if a dose of the precursor by itself still deposits over a quarter as much after 200 to 1,900 s of it, on the shared steps, which lack any traps or routes that this cycle's add. That deposit may then still be changing, by tenfold or more. What one reactant deposits otherwise is named at about that share, and etching is a net loss of the metal. Such rates assume an endless supply of gas. Self-limited growth needn't be saturated, since the cycle may clear the residues that stop a reactant by itself. A window is where growth is self-limited, the metal's share of the deposit is within 9 at.% of the film's, the precursor doesn't go on depositing with its residues, and no foreign solid is named. One is named only if it's favoured at the end of every dose (in unlimited growth, of the precursor's), among the elements and the incomplete set of compounds, nearly all binary, that were calculated. The face also has to hold over one atom a nm² of each of its foreign elements, even if only in whole ligands, so a solid may be favoured within a window too. Of several, the one that gains most for each of its atoms is named, though another may be more stable. Where the cycles swing, and no solid passes that test in all of them, one that passes it in over half of them is named. All four functionals put every checked deposition from a halide, a carbonyl or RuO4 too far uphill, by about half of its enthalpy's mean size, so a lack of growth, or etching, may be false even where they agree.", "doubt": "Any metal from the precursor by itself grows at this compound face's rates, though it would soon cover the face, so such growth may be false. The precursor's carbon has no sink in the model's main runs, so any that stays shuts the face, and limits the growth by assumption. A lack of deposition by the precursor alone, or a window's upper end, is therefore no sign that it's stable. In the other limit, if its carbon can also become graphite with no barrier, which may be too easy, the precursor alone first goes on depositing at 50 °C in rev-vdW-DF2. Only bare C atoms and chains become graphite, so any other fragments can jam the face, and delay that by over 100 K. Near or below the simulated amounts of Si* and SiCl*, DFT's layers rebuild the face or react, so their saturation is unsure, and a real face may go on reacting.", "rev-vdW-DF2": {"outcomes": {"50 to 100 °C": "unlimited growth, off the film's composition", "125 to 650 °C": "unlimited growth, off the film's composition, with solid C favoured"}, "°C": [100, 150, 200, 250, 300, 350, 400], "Ni in a cycle": [1600, 10000, 51000, 150000, 170000, 160000, 160000], "Si in a cycle": [0, 0, 0.031, 150000, 340000, 320000, 310000], "Ni from the precursor alone, with no sink for its carbon": [1600, 10000, 51000, 150000, 170000, 160000, 160000], "Ni from the precursor alone, if its residues can form solids, and its carbon graphite, with no barrier": [1600, 10000, 51000, 150000, 170000, 160000, 160000], "C left in broken ligands by its first dose": [0, 0, 0, 0, 0, 0, 0]}, "r²SCAN+rVV10": {"outcomes": {"50 °C": "unlimited growth, off the film's composition, with solid NiCl2 favoured", "75 °C": "unlimited growth, off the film's composition", "100 °C": "unlimited growth, off the film's composition, with solid NiCl2 favoured", "125 to 650 °C": "unlimited growth, off the film's composition, with solid C favoured"}, "°C": [100, 150, 200, 250, 300, 350, 400], "Ni in a cycle": [680, 4600, 22000, 91000, 160000, 160000, 160000], "Si in a cycle": [0, 0, 0, 0.14, 320000, 320000, 310000], "Ni from the precursor alone, with no sink for its carbon": [680, 4600, 22000, 91000, 160000, 160000, 160000], "Ni from the precursor alone, if its residues can form solids, and its carbon graphite, with no barrier": [680, 4600, 22000, 91000, 160000, 160000, 160000], "C left in broken ligands by its first dose": [0, 0, 0, 0, 0, 0, 0]}, "optB88-vdW": {"outcomes": {"50 to 75 °C": "unlimited growth, off the film's composition", "100 to 625 °C": "unlimited growth, off the film's composition, with solid C favoured", "650 °C": "unlimited growth, off the film's composition"}, "°C": [100, 150, 200, 250, 300, 350, 400], "Ni in a cycle": [5700, 35000, 130000, 170000, 170000, 160000, 160000], "Si in a cycle": [0, 0, 130000, 170000, 340000, 320000, 310000], "Ni from the precursor alone, with no sink for its carbon": [5700, 35000, 130000, 170000, 170000, 160000, 160000], "Ni from the precursor alone, if its residues can form solids, and its carbon graphite, with no barrier": [5700, 35000, 130000, 170000, 170000, 160000, 160000], "C left in broken ligands by its first dose": [0, 0, 0, 0, 0, 0, 0]}, "RPBE": {"outcomes": {"50 to 125 °C": "unlimited growth, off the film's composition", "150 °C": "unlimited growth", "175 °C": "unlimited growth, off the film's composition, with solid C favoured", "200 to 275 °C": "unlimited growth, off the film's composition", "300 to 500 °C": "unlimited growth, off the film's composition, with solid C favoured", "525 to 650 °C": "unlimited growth, off the film's composition"}, "°C": [100, 150, 200, 250, 300, 350, 400], "Ni in a cycle": [59, 360, 1700, 7500, 28000, 84000, 140000], "Si in a cycle": [0, 220, 3500, 15000, 56000, 170000, 270000], "Ni from the precursor alone, with no sink for its carbon": [59, 320, 1700, 7500, 28000, 84000, 140000], "Ni from the precursor alone, if its residues can form solids, and its carbon graphite, with no barrier": [59, 320, 1700, 7500, 28000, 84000, 140000], "C left in broken ligands by its first dose": [0, 0, 0, 0, 0, 0, 0]}, "rev-vdW-DF2, if every adsorbate crowds every other": {"50 to 250 °C": "unlimited growth, off the film's composition", "275 to 300 °C": "unlimited growth, with solid C favoured", "325 to 375 °C": "unlimited growth, off the film's composition, with solid C favoured", "400 to 650 °C": "no growth of Ni2Si"}, "rev-vdW-DF2, if a metal atom can join or leave the film with one halogen, as at a kink": {"50 to 100 °C": "unlimited growth, off the film's composition", "125 to 650 °C": "unlimited growth, off the film's composition, with solid C favoured"}}, "one_simulated_cycle": {"about": "Cycle 100 of rev-vdW-DF2's simulation at 50 °C, on each nm². Only the largest amounts are given.", "doses": [{"dose": "Ni(CO)4", "gases_given_off_less_taken_up": {"CO(g)": 730, "Ni(CO)4(g)": -180}, "left_after_its_purge": {"SiCl*": 7.4, "Ni(CO)3*": 2.8, "Ni*": 2.0, "NiCl2*": 1.1, "CO*": 0.75, "Ni(CO)*": 0.19}, "change_in_solids": {"Ni(s)": 180}}, {"dose": "SiH3Cl", "gases_given_off_less_taken_up": {"CO(g)": 0.18}, "left_after_its_purge": {"SiCl*": 7.4, "Ni(CO)3*": 2.6, "Ni*": 2.0, "NiCl2*": 1.1, "CO*": 0.93, "Ni(CO)*": 0.36}, "change_in_solids": {}}]}, "simulated_window_up_to_400_°C": {"rev-vdW-DF2": "none", "r²SCAN+rVV10": "none", "optB88-vdW": "none", "RPBE": "none", "agreement": "No functional has one.", "rev-vdW-DF2, if every adsorbate crowds every other": "none", "rev-vdW-DF2, if a metal atom can join or leave the film with one halogen, as at a kink": "none"}}